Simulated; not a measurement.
{"formula": "BaTa2O6", "space_group": "Pmma", "property": "orbital make-up of the electronic states", "method": {"name": "r²SCAN, with Löwdin's projections of the states", "program": "our DFT code", "known_error": "In our tests on 61 crystals, our DFT code and VASP agreed within 0.05 eV on a centre and 1 point on a share nine times in ten, but another choice of orbitals often changes a share by 10 to 60% of itself, and typically moves a centre by 0.1 eV, or by 0.3 for an early metal's d and 0.7 for a metal's p."}, "notes": ["Our DFT code projects the states on free atoms' orbitals, made orthogonal by Löwdin's method, and our own script averages over energy, so counts and shares are approximate.", "A shell's centre is the mean energy of the middle 80% of its filled states, over all its element's atoms, and its marks are the means around their 10% and 90% points. Its count includes its share of the bonds, so a formally empty shell has one too.", "What a shell has below the lowest energy that is counted, as in the 2s bands of N, O and F, is left out, so its count can be short.", "Energies are from the valence-band top, and states are counted down to −12 eV, or −17 for Ba 5p. A shell may have gaps between its marks, so its centre is a mean and needn't be a level. Weight in a distant band can pull a mark far out, and the centre too.", "The shares of the highest filled and the lowest empty state are means over any states that are degenerate with them. Those within 0.3 eV can differ, since a flatter band nearby can outweigh that state.", "The rest of the states lies in shells that aren't named, such as most elements' outer s, or in no orbital, as between the atoms. Most metals' empty p shells aren't projected on, so their neighbours' counts and shares take in part of that weight.", "The empty d shell of Ba is projected on for the shares, and not for the counts.", "The d shell of Ba is wide enough to take in part of the neighbours' states, so its weight in the filled states can be too high.", "These states are calculated without spin–orbit coupling, which would split Ba 5p and Ta 5d.", "The remaining notes are on the crystal's structure and ground state.", "In a wide-gap oxide of Ti, V, Nb, Ta, Mo or W, the gap in r²SCAN is typically 0 to 15% below the measured edge of absorption, by our tests."], "structure": {"cell": {"a": 10.467, "b": 3.922, "c": 6.194}, "sites": [["Ba", "2e", 0.25, 0, 0.1848], ["Ta", "4j", 0.0759, 0.5, 0.7151], ["O", "2b", 0, 0.5, 0], ["O", "2f", 0.25, 0.5, 0.8377], ["O", "4i", 0.0815, 0, 0.7205], ["O", "4j", 0.1083, 0.5, 0.3975]], "relaxed_in": "r²SCAN", "starting_structure": "a calculated one from the Open Quantum Materials Database"}, "values": {"filled_shells": {"Ba 5p": {"electrons_per_atom": 5.9, "centre_eV": -11.07, "lower_mark_eV": -11.2, "upper_mark_eV": -10.6}, "Ta 5d": {"electrons_per_atom": 2.3, "centre_eV": -3.9, "lower_mark_eV": -5.2, "upper_mark_eV": -2.1}, "O 2p": {"electrons_per_atom": 5.0, "centre_eV": -2.44, "lower_mark_eV": -4.8, "upper_mark_eV": -0.7}}, "shares_within_0.3_eV_of_the_valence_band_top_percent": {"O 2p": 98, "Ba 5d": 1, "the rest": 1}, "shares_within_0.3_eV_of_the_conduction_band_bottom_percent": {"Ta 5d": 94, "O 2p": 5, "Ba 5d": 1, "the rest": 1}, "shares_of_the_highest_filled_state_percent": {"O 2p": 99, "the rest": 1}, "shares_of_the_lowest_empty_state_percent": {"Ta 5d": 97, "O 2p": 2, "Ba 5d": 1}}, "ground_state": {"method": "r²SCAN", "program": "our DFT code", "energy_above_hull_meV_per_atom": 24, "magnetic_order": "none"}, "notes_on_the_results": {"notes": ["The highest energy at which Ba 5p holds most of the states is −10.79 eV, and the next band begins 5.15 eV above that.", "The remaining notes are on the crystal's structure and ground state.", "The crystal lies 24 meV per atom above another structure of this formula, one built by analogy with a form of BaNb₂O₆, in space group Pbam."]}, "run_times": {"this_property": ["Our DFT code, r²SCAN single point with density of states, 2 runs (18 atoms, 84 k-points, 756-point k-mesh for the density of states): 22 s each on 16 vCPUs (AMD EPYC).", "Of these, the runs added for the analysis of the shells (methods run: r²SCAN) used 5.9 vCPU-minutes.", "Of these, the runs added for the analysis of the band edges (methods run: r²SCAN) used 5.9 vCPU-minutes.", "A calculation may also rest on runs that weren't added for it."]}}